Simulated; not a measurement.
{"formula": "YOF", "space_group": "R-3m", "property": "point defect", "of": {"defect": "interstitial Fe"}, "method": {"name": "r²SCAN supercell at one k-point, searched from several starting structures in PBEsol, relaxed in VASP, given its energies by single points in our DFT code, corrected for its size, and set against HSE06's band edges, with VASP's changes of energy in a larger supercell of 132 atoms", "program": "VASP 6.6.1 for the supercells' structures, with our DFT code for their energies, our DFT code for the band edges and the permittivity, and pydefect 0.10.1 for the correction", "known_error": "Twenty-nine levels of Ti to Cu, nearly all in tetrahedral semiconductors, were 0.2 eV from measured ones on average, but both in gaps of over 3.5 eV were 0.8 too high; formation energies were 0.5 eV off for Schottky and Frenkel pairs, nearly all in halides, and a like calculation of neutral oxygen vacancies was 0.8 eV off; those tests had no larger supercell. All those tests but the oxygen vacancies' had VASP's energies for the supercells, and not our DFT code's. The cells weren't relaxed again in our DFT code, which would usually change the energies only slightly. A capture's relaxation and emission peak are more sensitive to that."}, "notes": ["Charges from +4 to 0 were calculated, in a supercell of 66 atoms whose images lie 10.0 Å apart. There, at one mean-value k-point, away from Γ, VASP relaxed 26 defect structures with PBEsol, and then, with r²SCAN, the best at each charge that the defect held. A relaxation stops, often at its first step in the second functional, once it is predicted to gain under 4 meV more in the first or 8 meV in the second, and that gain is counted. One that runs out of steps may have up to 50 meV left. The size correction (after Kumagai and Oba) uses a static permittivity of 11.7 to 12.5 by axis.", "The remaining notes are on the crystal's structure and ground state.", "The gap in r²SCAN is typically 20 to 30% too narrow, by our tests."], "caution": "Some of these results are doubtful; see the notes after them.", "values": {"host_band_gap_eV": 6.64, "stable_charges": [4, 3, 2, 1, 0], "further_charges_may_be_stable": true, "transition_levels": [{"charges": "+4/+3", "above_valence_band_eV": 1.1, "below_conduction_band_eV": 5.54}, {"charges": "+3/+2", "above_valence_band_eV": 1.68, "below_conduction_band_eV": 4.96}, {"charges": "+2/+1", "above_valence_band_eV": 2.7, "below_conduction_band_eV": 3.94}, {"charges": "+1/0", "above_valence_band_eV": 5.44, "below_conduction_band_eV": 1.2}], "formation_energy_with_fermi_level_at_valence_band_top_eV": {"+4": -5.34, "+3": -4.25, "+2": -2.57, "+1": 0.14, "0": 5.58}, "formation_energy_with_fermi_level_in_mid_gap_eV": 3.46, "growth_for_these_energies": {"favours_the_defect": "most", "chemical_potentials_from_elements_at_0_K_eV": {"Fe": 0.0}, "in_equilibrium_with": ["elemental Fe"]}, "unpaired_electrons": {"+4": 4, "+3": null, "+2": 4, "+1": 3, "0": 2}, "capture_of_a_carrier": {"charge_before": 2, "captures": "electron", "zero_phonon_line_eV": 3.94, "relaxation_energy_eV": 1.01, "mean_phonon_energy_meV": 55, "huang_rhys_factor": 18.4, "classical_barrier_to_nonradiative_capture_eV": 2.14, "emission_peak_if_radiative_eV": 2.93, "emission_width_at_300_K_eV": 0.62}}, "structure": {"cell": {"a": 3.797, "c": 18.905}, "sites": [["Y", "6c", 0, 0, 0.2415], ["O", "6c", 0, 0, 0.1213], ["F", "6c", 0, 0, 0.3696]], "relaxed_in": "r²SCAN", "starting_structure": "a measured one from the Crystallography Open Database"}, "ground_state": {"method": "r²SCAN", "program": "our DFT code", "energy_above_hull_meV_per_atom": 0, "magnetic_order": "none"}, "notes_on_the_results": {"notes": ["Aligned by the mean electrostatic potential, HSE06's valence-band top lies 0.75 eV below r²SCAN's, and its conduction-band bottom 0.39 eV above r²SCAN's, whose gap is 5.50 eV with the supercell's settings. Unless it is said below, a deep level stays put while those edges move, so its depth changes by that edge's shift.", "The formation energies and levels are from single points in our DFT code with r²SCAN, at the same k-point, on the structures that VASP relaxed: the perfect cell's and the defect's at charges of +4, +3, +2, +1 and 0. The elements' energies are our DFT code's too, as the chemical potentials are. The structures, the spins, the orbitals that decide which states count, the changes in the larger supercell and the relaxation that follows a capture are VASP's. So are r²SCAN's own gap and band edges above, and the energy by which the perfect crystal traps a carrier, which therefore compares only roughly with the energies here.", "With r²SCAN, VASP also relaxed the states that are stable or nearly so in a larger supercell, of 132 atoms whose images lie 12.8 Å apart, and corrected them likewise. That changed their energies by −0.26 eV at +4, −0.14 eV at +3, −0.07 eV at +2, −0.02 eV at +1 and +0.01 eV at 0. The results include those changes, while the structures, the relaxation that follows a capture and any other state's energy are the first cell's. Counting from the valence-band top, the first cell alone gave (+4/+3) at 0.97 eV; (+3/+2) at 1.61 eV; (+2/+1) at 2.65 eV; (+1/0) at 5.41 eV. A still larger cell might move (+4/+3) by up to as much again, either way.", "At a charge of +2, with four unpaired electrons and 88% of the atoms' spin on one Fe, it has 6 O at 2.19 to 2.24 Å and 2 F at 2.56 Å. At a charge of +1, with three unpaired electrons and 88% of the atoms' spin on one Fe, it has 6 O at 2.27 Å, 2 F at 2.51 Å and 6 Y at 2.74 Å. At a charge of +3, with one unpaired electron and 88% of the atoms' spin on one Fe, it has 6 O at 2.03 to 2.06 Å. At a charge of +4, with four unpaired electrons and 83% of the atoms' spin on one Fe, it has 5 O at 1.85 to 2.18 Å. At a charge of 0, with two unpaired electrons and 83% of the atoms' spin on one Fe, it has 6 O at 2.27 to 2.34 Å, 2 F at 2.64 to 2.72 Å and 6 Y at 2.67 to 2.70 Å.", "At a charge of +2 the defect can capture an electron from the conduction-band bottom, which frees 3.94 eV. The atoms then move, by 1.8 amu^½ Å in mass-weighted distance, and give 1.01 eV to phonons, so the emission peaks at 2.93 eV. Of that relaxation, 0.47 eV is the correction for the cell's size, mostly for the ions' polarisation beyond it. The motion and its forces are only those within the cell. By the forces that set off that motion, the phonons' mean energy is 55 meV, and so the Huang–Rhys factor is 18. That makes the band 0.55 eV wide at half its height in the cold, and 0.62 eV at 300 K. The two states' parabolas cross 2.1 eV up, which is the classical barrier to capture without light. Any error in HSE06's gap passes into these energies. Stiff modes rule the phonons' mean energy, so the Huang–Rhys factor is a lower bound. This isn't the light of a transition within Fe's own d or f shells, which wasn't calculated. The electron is taken from its band's edge, though by this method it first traps itself in this crystal, by perhaps 0.66 eV, which would lower the zero-phonon line by as much. In our tests in GaN, this method's emission peaks were 0.15 to 0.9 eV too low.", "Where Fe has a partly filled d or f shell, its levels are less sure, since r²SCAN misplaces such a shell. The spin isn't settled, since in the first supercell, with three unpaired electrons the charge of +3 lies only about 0.01 eV higher than with one. No run was made at a negative charge, since the search stops where PBEsol shows no level of the defect's own for more electrons, so such a state isn't ruled out.", "With the Fermi level less than 1.42 eV above the valence-band top its energy is below zero, so it would form until it had pushed the Fermi level back.", "The size correction reaches 3.0 eV in the first supercell, so the energy at a charge of +4 and +3 is less sure. By this method, the last hole at a charge of +4 is bound hardly more deeply, if at all, than one that traps itself in the perfect crystal, which gains 0.97 eV with its self-interaction avoided. So it may belong or pass to the host, and that charge may not be stable. No charge more positive than +4 was calculated, though it may reach one, so a level may be missing, and the formation energy too high. Only its likeliest places were calculated, so a lower one may have been missed. Only the nearest neighbours are listed, so longer bonds may be left out. HSE06 often makes so wide a gap too narrow, by a few tenths of an eV or, in the widest, by over 2 eV, so levels may lie further from one edge or both than is given, and one just inside the true gap may be missed. The edges' error also passes into the formation energies of charged states, and of those with a shallow or localised carrier.", "The functionals r²SCAN, HSE06 and DD-RSH-CAM agree that this defect can turn positive (a donor level), but not on its charges: in r²SCAN and HSE06 it is stable at a charge of +4, +3, +2, +1 and 0; in DD-RSH-CAM at +4, +2, +1 and 0. A level counts here however deep it is, and needn't dope the crystal. Further charges may be stable in each. Of the levels that can be compared, (+2/+1) differs most: r²SCAN, HSE06 and DD-RSH-CAM put it 41%, 44% and 60% of the way up their gaps, and differ by 19% of the gap. These results aren't independent: each hybrid starts from r²SCAN's structures and spins and tries no other charge, and r²SCAN takes HSE06's band edges. The programs differ too, since r²SCAN's energies are our DFT code's and a hybrid's are VASP's, which can account for part of any disagreement. In r²SCAN, the two programs put this defect's levels up to 0.13 eV apart, or 1.9% of the gap."]}, "run_times": {"this_property": ["Our DFT code, r²SCAN single point, 7 runs: from 3 s (6 atoms, 108 k-points) to 1.9 min (67 atoms, 1 k-point, spin-polarised, charged cell) on 4 vCPUs, summing to 7.5 min.", "Our DFT code, HSE06 single point with band energies (6 atoms, 64 k-points, bands at 4 k-points): 24 s on 16 vCPUs (Intel Xeon).", "Our DFT code, r²SCAN single point with band energies (6 atoms, 256 k-points, bands at 4 k-points): 3 s on 4 vCPUs (AMD EPYC).", "Our DFT code, r²SCAN DFPT Γ-point phonons, permittivity and Born charges with their ground state (6 atoms, 108 k-points, further k-points of its own for the field's response): 9 s on 4 vCPUs (AMD EPYC).", "pydefect, finite-size charge corrections, 35 runs: 2 to 3 s each on 4 vCPUs, summing to 79 s.", "Its runs, timed or not, include those on the perfect crystal, and any on an element, but not those behind its hull of competing phases."]}}